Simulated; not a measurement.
{"formula": "KCuAsO4", "space_group": "I-4", "property": "refractive index and optical absorption", "method": {"name": "r²SCAN by independent particles, moved to HSE06's gap, without excitons, local fields, phonons or spin–orbit coupling", "program": "dft", "known_error": "We have no test on magnets, and in our tests on 54 other crystals with direct gaps over 1.2 eV, it missed the refractive index measured below the gap by 3% on average."}, "notes": ["The onsets share the error of HSE06's gap. In our tests on nine magnetic oxides of copper, HSE06's gap was always wider than the measured one, by 1.4 eV on average.", "Coordinates of k are in the reciprocal axes of the conventional cell.", "The remaining notes are on the crystal's structure and ground state.", "r²SCAN can choose the wrong magnetic order, or give one to a crystal that really has none."], "caution": "Some of these results are doubtful; see the notes after them.", "values": {"refractive_index_at_long_wavelengths": 1.68, "electronic_permittivity": 2.83, "refractive_index_at_589_nm": 1.72, "refractive_index_at_589_nm_by_polarisation": {"across c": 1.75, "along c": 1.66}, "birefringence_at_long_wavelengths": 0.079, "birefringence_at_589_nm": 0.088, "abbe_number": 23, "onset_of_direct_absorption_at_1_per_μm_eV": 3.76, "onset_above_band_gap_eV": 0.0, "onset_of_direct_absorption_at_10_per_μm_eV": 3.78, "direct_absorption_at_589_nm_per_μm": 0, "efficiency_of_an_ideal_solar_cell_0.5_μm_thick_by_direct_absorption_percent": 0.4}, "structure": {"cell": {"a": 5.822, "c": 6.567}, "sites": [["K", "2a", 0, 0, 0], ["Cu", "2b", 0, 0, 0.5], ["As", "2c", 0, 0.5, 0.25], ["O", "8g", 0.1177, 0.2853, 0.3899]], "relaxed_in": "r²SCAN", "starting_structure": "a calculated one from the Alexandria database"}, "ground_state": {"method": "r²SCAN", "program": "dft", "energy_above_hull_meV_per_atom": 74, "magnetic_order": "ferromagnetic"}, "notes_on_the_results": {"notes": ["Every transition is moved up by 2.46 eV, which makes the least direct gap 3.76 eV, as in HSE06. That is also its band gap.", "The transition across r²SCAN's least direct gap, at a point near k = (0.18, 0.67, 0), is weak: its Kane energy 2|p|²/m is 0.05 eV, as a mean over polarisations (0.03 across c and 0.10 along c). No transition at that point up to 3.0 eV higher has a mean Kane energy of 1 eV. But absorption is strong just above that gap, so the transition across the least direct gap doesn't describe the edge.", "Up to 11 eV, the mean ε₂, smoothed by 0.1 eV, has 5 peaks, of which the lowest in energy and the most prominent are 1.6 at 3.9 eV, 1.7 at 5.2 eV, 0.98 at 6.3 eV and 2.3 at 10.4 eV.", "The shift exceeds the gap that it corrects, so the strength of the absorption near the edge is uncertain. Where that absorption is strong, the index is uncertain too, even at long wavelengths. In a magnet one shift for all transitions is crude, and those within an ion's own shell, which colour many such crystals, are missing.", "The remaining notes are on the crystal's structure and ground state.", "The crystal lies 74 meV per atom above another structure of this formula, one from our own calculations in space group P-1.", "Without a U, the gap in r²SCAN of a compound with moments on an open d shell can be several times too narrow."]}, "run_times": {"this_property": ["HSE06 single point with band energies (7 atoms, 4×4×4 k-mesh, bands at 2 k-points, spin-polarised): 25 s on 16 vCPUs (Intel Xeon).", "r²SCAN single point with independent-particle optics (7 atoms, 8×8×8 k-mesh, 58 bands, k·p interpolation between the k-points, spin-polarised): 41 s on 4 vCPUs (AMD EPYC).", "r²SCAN single point with independent-particle optics (7 atoms, 8×8×8 k-mesh, 1 k-point for the optics, 10 empty bands, spin-polarised): 36 s on 4 vCPUs (AMD EPYC).", "Together these used 12 vCPU-minutes."]}}